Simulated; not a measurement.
{"formula": "ZnRh2Te4", "space_group": "Fd-3m", "property": "band gap", "method": {"name": "HSE06, without phonons or spin–orbit coupling, but for the values that name the coupling", "program": "dft", "known_error": "In our tests on 13 compounds of Ru, Rh or Os without moments, to which it gave under 2.3 eV, HSE06's gap was always wider than the measured one, by 0.35 eV on average."}, "notes": ["HSE06's band edges were sought on its k-mesh, at points where the ground state's bands lie at or near their edges, and where its own levels pointed to a narrower gap. So a place that symmetry doesn't fix is usually taken from those bands, and is only rough.", "The change that spin–orbit coupling makes to the gap is from HSE06 made self-consistent with it.", "Coordinates of k are in the reciprocal axes of the conventional cell."], "values": {"band_gap_eV": 0.45, "gap_type": "indirect", "valence_top_at": "Γ", "conduction_bottom_at": "near k = (1, 0.14, 0.14)", "least_direct_gap_eV": 0.98, "least_direct_gap_at": "near k = (0.66, 0, 0)", "band_gap_with_spin_orbit_eV": 0.07, "least_direct_gap_with_spin_orbit_eV": 0.69}, "structure": {"origin_choice": 2, "cell": {"a": 11.166}, "sites": [["Zn", "8a", 0.125, 0.125, 0.125], ["Rh", "16d", 0.5, 0.5, 0.5], ["Te", "32e", 0.263, 0.263, 0.263]], "relaxed_in": "r²SCAN+rVV10", "starting_structure": "a calculated one from the Open Quantum Materials Database"}, "ground_state": {"method": "r²SCAN+rVV10", "program": "dft", "energy_above_hull_meV_per_atom": 52, "band_gap_eV": 0.13, "band_gap_with_spin_orbit_eV": 0.0, "magnetic_order": "none"}, "notes_on_the_results": {"notes": ["The remaining notes are on the crystal's structure and ground state.", "Spin–orbit coupling takes the ground state's density of states at the Fermi level from 0.00 to 0.22 per eV per atom."]}, "run_times": {"this_property": ["HSE06 single point with band energies, 7 runs (14 atoms): from 27 s (3×3×3 k-mesh, bands at 6 k-points) to 48 s (4×4×4 k-mesh, bands at 3 k-points) on 16 vCPUs (AMD EPYC), summing to 4.5 min.", "HSE06 single point, 2 runs (14 atoms): 17 s (3×3×3 k-mesh) and 26 s (4×4×4 k-mesh) on 16 vCPUs (AMD EPYC).", "HSE06+SOC single point with band energies, 3 runs (14 atoms, 3×3×3 k-mesh): from 3.6 min (bands at 1 k-point) to 5.8 min (bands at 6 k-points) on 16 vCPUs (AMD EPYC), summing to 14 min.", "Together these used 5.2 vCPU-hours."]}}